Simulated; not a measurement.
{"material": "amorphous SiO₂/largely crystalline HfO₂ with an oxide layer of 50% Li and 50% Mg", "family": "dipole layers between amorphous silica and largely crystalline hafnia", "design": {"dopant": "Li", "codopant": "Mg", "share": 50}, "added_cations_1e14_per_cm2": {"Li": 3.63, "Mg": 3.63}, "method": "Learned potentials made this structure. NEP89 quenched the two films, and PET-MAD relaxed them, and then, with every mass set to 25 u, melted the middle of the stack at 5000 K, held it at 3200 K for 4.5 ps, cooled it to 1400 K in 9 ps and then to 100 K, and relaxed it. r²SCAN at 500 eV (PAW, Γ point, dipole correction) then relaxed it for up to 12 steps, towards 0.12 eV/Å. Atoms tagged 0 stayed where the potentials put them, and those tagged 2 moved as one body. The undoped stacks' and crystalline oxides' values were calculated beforehand in the DFT code, with the same PAW files. A threshold shift is the vacuum step of a blank, which is the same stack with a layer of HfO₂, less this stack's.", "check_against_measurements": "This method missed its check: for six elements, differences between mean shifts were 0.32 V off, where 0.25 was allowed and predicting no change gives 0.44. That supports a large change's direction, and not its size. The other quantities are unchecked. No measured shift was compared for Li.", "limits": "There is no silicon channel, gate metal or fixed charge, and the layer was put at the interface by hand. The potentials have no explicit long-range electrostatics. PET-MAD's energies favour large dipoles more than r²SCAN's do, so it probably exaggerates differences between layers. The slab's free faces can set its gap. The melt's height is fixed by an assumed volume for each oxide, which the added thickness mostly repeats.", "note": "This is one small glass. Its step scatters from glass to glass by 0.6 to 1.2 V, depending on the layer, so only the mean of many is a prediction. A state's shares are as the DFT code divides it among the atoms, and another division would give other shares.", "zero_of_the_shifts": "The blank only adds HfO₂ to HfO₂, which should shift nothing, yet its vacuum step lies 0.26 ± 0.05 V from that of the stack with no layer, for an unknown cause. So the zero of these shifts is unsure by about that much, and those from the blank were mostly more negative than the measured ones.", "threshold_shift_of_all_cells_V": {"mean": -0.678, "standard_error": 0.085, "cells": 128, "mean_from_the_stack_with_no_layer": -0.414}, "r2SCAN": {"vacuum_step_hafnia_less_silica_eV": -1.356, "slab_gap_eV": 3.965, "highest_filled_state_shares": {"O": 0.94, "Si": 0.0, "Hf": 0.06, "Li": 0.0, "Mg": 0.0}, "lowest_empty_state_shares": {"O": 0.39, "Si": 0.0, "Hf": 0.6, "Li": 0.0, "Mg": 0.0}, "threshold_shift_V": -0.009, "largest_force_left_eV_per_angstrom": 0.053, "dopants": {"Li": {"effective_coordination_number": 2.82, "oxygen_bond_angstrom": 1.971, "share_of_its_oxygens_on_Si": 0.82, "share_of_its_oxygens_on_Hf": 0.36}, "Mg": {"effective_coordination_number": 4.02, "oxygen_bond_angstrom": 2.014, "share_of_its_oxygens_on_Si": 0.64, "share_of_its_oxygens_on_Hf": 0.43}}, "Si_O_Si_bridges": 41, "oxygens_on_one_Si": 14, "O_O_bonds": 0}, "structure_from_the_learned_potentials": {"cell_angstrom": [10.5, 10.5, 28.0], "elements": "O O O O O Si Si O Si Si Si Si O O O O O O Si O O O Si O Si Si O Si Si O O O O O O Si O O O O Si O O O O Si Si Si O O O Si Si Si O O O O O O O Si O O O Si O O Si Si O O Hf O O O Hf Hf O O O O Hf O O Hf O O Hf O Hf O O O Hf O O O O O Hf Hf O O O O O O O Hf O O O O O O O Hf Hf Hf Hf O O O O O Hf O O Hf Hf O O Hf Hf O O Hf Hf O Hf Hf O O O Li Mg Li O O O O O Mg Mg Li Mg Li", "tags": "00011101110100101100001110110011101000110001010010101100001001111000111112211211212111211122221112222112222221121112112221112222221211211211122111111111111111", "positions_angstrom": [[0.65, 7.372, 8.732], [7.923, 1.244, 8.961], [8.606, 9.774, 5.948], [3.968, 2.338, 12.861], [4.944, 8.85, 11.71], [7.566, 7.245, 10.067], [7.054, 9.508, 6.391], [7.015, 6.161, 11.156], [8.431, 2.776, 9.281], [5.292, 5.26, 15.643], [3.577, 5.791, 7.323], [3.402, 8.55, 11.417], [9.646, 9.429, 8.256], [1.666, 3.479, 5.396], [9.154, 7.429, 10.212], [0.365, 2.667, 7.494], [0.691, 3.474, 12.208], [3.188, 7.225, 10.569], [6.63, 6.561, 7.126], [2.725, 1.775, 7.018], [2.504, 6.864, 6.724], [7.392, 6.573, 8.571], [4.03, 1.603, 14.272], [0.328, 9.332, 10.561], [7.615, 4.684, 11.586], [6.426, 0.661, 8.698], [5.751, 0.423, 10.156], [10.248, 2.257, 11.592], [10.016, 9.482, 6.688], [9.395, 3.806, 5.624], [9.874, 2.62, 10.018], [7.062, 8.72, 10.475], [4.907, 1.644, 17.359], [0.58, 0.2, 6.505], [6.734, 0.0, 12.672], [1.262, 1.297, 7.508], [8.175, 3.65, 7.936], [7.003, 2.709, 5.697], [9.126, 5.035, 12.184], [3.428, 4.607, 11.254], [0.353, 3.848, 6.348], [1.536, 0.612, 8.936], [5.041, 6.431, 7.415], [1.006, 1.176, 11.475], [3.737, 4.37, 6.577], [3.586, 8.966, 14.223], [5.783, 1.675, 6.006], [3.136, 2.977, 6.012], [6.602, 4.011, 12.63], [4.432, 2.27, 5.279], [3.345, 0.081, 14.245], [7.929, 3.869, 6.35], [2.646, 5.689, 10.378], [1.403, 0.025, 10.421], [6.676, 9.743, 7.964], [6.801, 7.912, 6.221], [5.627, 1.62, 7.641], [6.175, 0.134, 5.565], [6.705, 5.834, 15.063], [0.434, 5.36, 6.964], [0.163, 8.031, 6.271], [10.152, 8.408, 9.434], [2.84, 9.899, 10.749], [7.58, 3.67, 10.33], [2.778, 8.358, 12.911], [0.928, 6.899, 7.177], [2.892, 5.455, 8.755], [7.207, 5.324, 6.239], [6.184, 9.824, 11.317], [0.302, 5.07, 12.248], [1.071, 5.693, 10.937], [0.772, 5.72, 13.649], [10.222, 2.651, 17.254], [1.5, 0.126, 20.708], [10.245, 8.232, 22.718], [8.981, 6.277, 16.775], [8.266, 0.049, 18.494], [3.248, 1.543, 21.191], [1.648, 8.647, 17.981], [10.191, 1.312, 19.081], [6.749, 0.173, 22.663], [3.174, 2.431, 15.364], [10.246, 6.791, 21.194], [4.269, 5.096, 14.436], [10.499, 8.61, 15.364], [8.659, 5.375, 18.597], [4.996, 7.906, 20.904], [1.599, 3.733, 17.06], [1.194, 10.456, 18.656], [5.125, 8.578, 14.437], [4.997, 9.379, 22.293], [8.508, 5.378, 20.708], [3.247, 0.174, 22.664], [8.494, 7.904, 20.906], [3.056, 2.312, 17.37], [3.045, 0.974, 18.991], [10.176, 3.761, 15.48], [6.743, 8.232, 22.721], [4.997, 2.657, 20.901], [6.748, 5.422, 22.663], [4.997, 4.129, 22.292], [1.531, 5.114, 18.582], [9.839, 9.35, 18.181], [10.25, 5.423, 22.668], [3.247, 5.424, 22.666], [3.248, 8.234, 22.719], [8.508, 0.126, 20.708], [1.499, 5.376, 20.709], [10.249, 0.172, 22.666], [10.411, 7.762, 17.053], [10.266, 4.034, 18.764], [8.497, 2.655, 20.906], [3.29, 6.498, 18.987], [10.324, 6.563, 19.047], [4.673, 6.306, 16.789], [1.496, 7.904, 20.908], [5.528, 4.078, 16.796], [3.2, 7.703, 17.149], [3.246, 6.794, 21.193], [6.745, 6.793, 21.194], [1.497, 9.379, 22.294], [8.145, 3.85, 17.292], [8.752, 1.374, 16.889], [1.264, 1.12, 16.982], [5.002, 0.13, 20.708], [10.249, 2.982, 22.715], [8.498, 9.378, 22.293], [6.745, 2.983, 22.717], [1.5, 2.654, 20.904], [1.5, 4.128, 22.293], [6.765, 2.116, 16.615], [3.249, 2.982, 22.718], [6.754, 6.003, 18.979], [4.917, 5.219, 18.568], [6.746, 1.545, 21.192], [1.48, 6.268, 16.845], [6.759, 0.011, 16.754], [8.5, 4.128, 22.293], [5.306, 10.489, 18.544], [6.856, 1.54, 19.008], [8.411, 4.666, 15.428], [10.248, 1.541, 21.192], [4.998, 5.379, 20.707], [7.526, 2.996, 14.944], [6.828, 9.32, 19.04], [1.01, 10.2, 15.382], [4.621, 4.172, 12.72], [2.544, 2.861, 11.743], [2.645, 8.281, 15.332], [5.612, 1.421, 14.734], [8.999, 1.91, 12.461], [3.374, 3.902, 18.731], [4.281, 9.207, 17.53], [6.291, 10.07, 14.806], [1.405, 4.745, 15.286], [5.899, 7.024, 13.765], [7.183, 2.044, 13.166], [1.101, 7.608, 14.097]]}, "structure_after_r2SCAN": {"cell_angstrom": [10.5, 10.5, 28.0], "elements": "O O O O O Si Si O Si Si Si Si O O O O O O Si O O O Si O Si Si O Si Si O O O O O O Si O O O O Si O O O O Si Si Si O O O Si Si Si O O O O O O O Si O O O Si O O Si Si O O Hf O O O Hf Hf O O O O Hf O O Hf O O Hf O Hf O O O Hf O O O O O Hf Hf O O O O O O O Hf O O O O O O O Hf Hf Hf Hf O O O O O Hf O O Hf Hf O O Hf Hf O O Hf Hf O Hf Hf O O O Li Mg Li O O O O O Mg Mg Li Mg Li", "tags": "00011101110100101100001110110011101000110001010010101100001001111000111112211211212111211122221112222112222221121112112221112222221211211211122111111111111111", "positions_angstrom": [[0.65, 7.372, 8.732], [7.923, 1.244, 8.961], [8.606, 9.774, 5.948], [3.959, 2.264, 12.731], [4.935, 8.796, 11.634], [7.573, 7.229, 10.062], [7.054, 9.508, 6.391], [7.006, 6.152, 11.149], [8.431, 2.773, 9.268], [5.243, 5.196, 15.514], [3.577, 5.791, 7.323], [3.387, 8.525, 11.355], [9.646, 9.429, 8.256], [1.666, 3.479, 5.396], [9.16, 7.413, 10.217], [0.365, 2.667, 7.494], [0.662, 3.447, 12.182], [3.146, 7.213, 10.502], [6.63, 6.561, 7.126], [2.725, 1.775, 7.018], [2.504, 6.864, 6.724], [7.392, 6.573, 8.571], [3.988, 1.537, 14.15], [0.332, 9.319, 10.556], [7.59, 4.663, 11.557], [6.426, 0.661, 8.698], [5.747, 0.412, 10.149], [10.231, 2.236, 11.548], [10.016, 9.482, 6.688], [9.395, 3.806, 5.624], [9.886, 2.636, 9.981], [7.076, 8.709, 10.445], [4.838, 1.546, 17.225], [0.58, 0.2, 6.505], [6.724, -0.068, 12.638], [1.262, 1.297, 7.508], [8.175, 3.65, 7.936], [7.003, 2.709, 5.697], [9.1, 5.002, 12.152], [3.38, 4.587, 11.225], [0.353, 3.848, 6.348], [1.536, 0.612, 8.936], [5.041, 6.431, 7.415], [0.996, 1.164, 11.458], [3.737, 4.37, 6.577], [3.534, 8.907, 14.142], [5.783, 1.675, 6.006], [3.136, 2.977, 6.012], [6.574, 3.974, 12.581], [4.432, 2.27, 5.279], [3.312, 0.019, 14.119], [7.929, 3.869, 6.35], [2.61, 5.675, 10.354], [1.404, 0.013, 10.412], [6.676, 9.743, 7.964], [6.801, 7.912, 6.221], [5.627, 1.62, 7.641], [6.175, 0.134, 5.565], [6.653, 5.757, 14.924], [0.434, 5.36, 6.964], [0.163, 8.031, 6.271], [10.147, 8.401, 9.432], [2.846, 9.895, 10.717], [7.56, 3.657, 10.302], [2.743, 8.3, 12.827], [0.928, 6.899, 7.177], [2.892, 5.455, 8.755], [7.207, 5.324, 6.239], [6.173, 9.783, 11.276], [0.275, 5.041, 12.198], [1.028, 5.663, 10.881], [0.746, 5.691, 13.587], [10.137, 2.525, 17.108], [1.417, -0.024, 20.551], [10.161, 8.082, 22.561], [8.906, 6.151, 16.634], [8.182, -0.083, 18.33], [3.164, 1.393, 21.034], [1.558, 8.505, 17.867], [10.115, 1.186, 18.922], [6.666, 0.023, 22.506], [3.112, 2.366, 15.225], [10.162, 6.641, 21.038], [4.202, 5.03, 14.325], [10.412, 8.493, 15.245], [8.579, 5.245, 18.446], [4.913, 7.756, 20.747], [1.512, 3.598, 16.934], [1.11, 10.324, 18.499], [5.064, 8.488, 14.353], [4.914, 9.229, 22.136], [8.424, 5.228, 20.552], [3.163, 0.024, 22.507], [8.41, 7.754, 20.75], [2.983, 2.19, 17.228], [2.956, 0.862, 18.849], [10.106, 3.67, 15.344], [6.66, 8.082, 22.564], [4.913, 2.507, 20.744], [6.665, 5.272, 22.506], [4.914, 3.979, 22.135], [1.453, 4.987, 18.434], [9.757, 9.224, 18.038], [10.166, 5.273, 22.511], [3.164, 5.274, 22.509], [3.164, 8.084, 22.562], [8.425, -0.024, 20.552], [1.416, 5.226, 20.552], [10.166, 0.022, 22.509], [10.332, 7.632, 16.919], [10.188, 3.908, 18.615], [8.414, 2.505, 20.749], [3.208, 6.378, 18.837], [10.249, 6.424, 18.897], [4.622, 6.233, 16.657], [1.413, 7.754, 20.751], [5.483, 3.998, 16.648], [3.116, 7.593, 17.019], [3.162, 6.644, 21.036], [6.661, 6.643, 21.038], [1.414, 9.229, 22.137], [8.079, 3.723, 17.154], [8.674, 1.243, 16.731], [1.194, 0.98, 16.822], [4.918, -0.02, 20.551], [10.166, 2.832, 22.559], [8.414, 9.228, 22.136], [6.662, 2.833, 22.56], [1.416, 2.504, 20.747], [1.416, 3.978, 22.136], [6.699, 2.023, 16.49], [3.166, 2.832, 22.561], [6.677, 5.886, 18.841], [4.844, 5.111, 18.418], [6.663, 1.395, 21.036], [1.416, 6.147, 16.694], [6.678, -0.095, 16.631], [8.417, 3.978, 22.136], [5.222, 10.372, 18.394], [6.786, 1.417, 18.867], [8.344, 4.564, 15.284], [10.165, 1.391, 21.035], [4.915, 5.229, 20.55], [7.481, 2.885, 14.827], [6.735, 9.189, 18.87], [0.968, 10.063, 15.29], [4.596, 4.105, 12.633], [2.507, 2.818, 11.674], [2.552, 8.26, 15.236], [5.553, 1.345, 14.633], [8.95, 1.875, 12.362], [3.31, 3.79, 18.567], [4.154, 9.127, 17.39], [6.24, 9.984, 14.696], [1.348, 4.639, 15.173], [5.857, 6.965, 13.619], [7.14, 1.968, 13.068], [1.058, 7.551, 13.988]]}, "run_times": ["melt and quench of 2 cells with the learned potential PET-MAD, 64 runs (158 atoms): 2,810 to 4,881 s each on 4 vCPUs (AMD EPYC, Intel Xeon).", "r²SCAN relaxation, 128 runs (158 atoms): 86 to 916 s each on 16 vCPUs (AMD EPYC, Intel Xeon).", "HSE06 single point, 4 runs (158 atoms): 367 to 1,049 s each on 16 vCPUs (AMD EPYC, Intel Xeon)."]}